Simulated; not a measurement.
{"formula": "Ni3Pt", "space_group": "Pm-3m", "property": "a calculation that gave no result", "of": {"calculation": "a search for hops corrected by DFT", "settings": {"ion": "Ni", "by": "interstitial", "directions": 1}}, "method": {"name": "a search for hops corrected by DFT, for the crystal as relaxed in r²SCAN", "program": "UPET 0.3.1, and the DFT code"}, "notes": ["The remaining notes are on the crystal's structure and ground state.", "r²SCAN can give a metal moments that are too large, or that the real one lacks, and can choose the wrong order."], "structure": {"cell": {"a": 3.623}, "sites": [["Ni", "3c", 0, 0.5, 0.5], ["Pt", "1a", 0, 0, 0]], "relaxed_in": "r²SCAN", "starting_structure": "a calculated one from the Materials Project"}, "ground_state": {"method": "r²SCAN", "program": "dft", "energy_above_hull_meV_per_atom": 0, "magnetic_order": "ferromagnetic"}, "notes_on_the_results": {"notes": ["No barrier is given for interstitial Ni, since what the learned potential takes for a saddle is, in DFT, lower than the place that it leads from, so the true saddle wasn't found. The search ran in the learned potential PET-OMat, in a supercell of 64 atoms that repeats every 10.2 Å, with the crystal's lattice held. The interstitial is neutral, since the crystal is a metal. As the potential relaxes it, without DFT, the interstitial can rest in several forms. Form A is at (0.50, 0.50, 0.50), with 6 Ni at 2.21 Å and 8 Pt at 3.09 Å. Form B, which is 0.07 eV lower, is a pair of Ni atoms 2.12 Å apart that share one Ni site. In r²SCAN, with the potential's correction for the cell's size, form B is the lowest, and form A is 0.07 eV higher. Energies are counted from the interstitial's lowest form, and the potential's values, with the same correction for the cell's size, are in brackets. Those, and the lengths of the hops, come from structures that the potential relaxed and DFT didn't. The interstitial's hop calculated in r²SCAN is one from form B to form A, of 1.02 Å along ⟨100⟩, with its saddle at 0.01 eV (0.07). For the form that is 0.07 eV higher, the lowest interstitial and the saddle at 0.01 eV, DFT's energy is that of a structure which the potential relaxed and DFT didn't. The potential's own energies, on structures that it relaxed and DFT didn't, give 0.07 eV. Taken as they stand, DFT's give a path in all three directions at 0.07 eV, which includes +0.01 eV for the cell's size, from structures that the potential relaxed and DFT didn't. That figure fails a check, so it may be far off, and doesn't count as a value. For such a defect a potential can be much farther from DFT than for a simple ion in a salt. In the supercell the potential has 0.04 eV for the saddle that limits its own easiest path, and on the same structures, with no atom moved, a second potential, MACE-MPA-0, has −0.15 eV."]}, "run_times": {"this_calculation": ["The learned potential PET-OMat, relaxations and nudged elastic bands for an interstitial's hops (65 atoms, at least 1 path, minima and saddles relaxed again with 257 atoms): 66 s on 16 vCPUs (Intel Xeon).", "The learned potential PET-OMat, finite-difference Hessian to precondition DFT's steps, 3 runs (65 atoms): 39 to 51 s each on 4 vCPUs (AMD EPYC), summing to 2.3 min.", "r²SCAN single point, 3 runs (65 atoms, 4×4×4 k-mesh, spin-polarised): 87 s to 4.8 min each on 16 vCPUs (AMD EPYC), summing to 11 min.", "Together these used 3.3 vCPU-hours."]}}